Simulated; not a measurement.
{"formula": "La2Sn3", "space_group": "P-1", "property": "orbital make-up of the electronic states", "method": {"name": "r²SCAN, with Löwdin's projections of the states", "program": "our DFT code", "known_error": "In our tests on 61 crystals, our DFT code and VASP agreed within 0.05 eV on a centre and 1 point on a share nine times in ten, but another choice of orbitals often changes a share by 10 to 60% of itself, and typically moves a centre by 0.1 eV, or by 0.3 for an early metal's d and 0.7 for a metal's p."}, "notes": ["Our DFT code projects the states on free atoms' orbitals, made orthogonal by Löwdin's method, and our own script averages over energy, so counts and shares are approximate.", "A shell's centre is the mean energy of the middle 80% of its filled states, over all its element's atoms, and its marks are the means around their 10% and 90% points. Its count includes its share of the bonds, so a formally empty shell has one too.", "Energies are from the Fermi level, and states are counted down to −12 eV, or −17 for La 5d, Sn 5s and Sn 5p. A shell may have gaps between its marks, so its centre is a mean and needn't be a level. Weight in a distant band can pull a mark far out, and the centre too.", "Densities of states are of both spins, and are converged to about 5%, except beside narrow peaks and in dips. Those at the Fermi level are averaged over about 0.1 eV, so beside a steep edge they take in its tail.", "The rest of the states lies in shells that aren't named, such as most elements' outer s, or in no orbital, as between the atoms. Most metals' empty p shells aren't projected on, so their neighbours' counts and shares take in part of that weight.", "The d shell of La is wide enough to take in part of the neighbours' states, so its weight in the filled states and at the Fermi level can be too high.", "The f shell of La is empty in the free atom, so its count is mixed in from other states, and its weight in the filled states and at the Fermi level depends much on the projection.", "These states are calculated without spin–orbit coupling, which would split Sn 5p."], "structure": {"cell": {"a": 6.572, "b": 8.758, "c": 11.383, "alpha": 107.55, "beta": 96.84, "gamma": 99.92}, "sites": [["La", "2i", 0.0417, 0.2463, 0.4476], ["La", "2i", 0.1321, 0.249, 0.8788], ["La", "2i", 0.3265, 0.536, 0.2451], ["La", "2i", 0.4417, 0.0706, 0.1648], ["Sn", "2i", 0.0511, 0.8486, 0.8798], ["Sn", "2i", 0.1822, 0.5439, 0.7241], ["Sn", "2i", 0.2248, 0.9078, 0.3655], ["Sn", "2i", 0.333, 0.0983, 0.6339], ["Sn", "2i", 0.3463, 0.6663, 0.9953], ["Sn", "2i", 0.437, 0.6611, 0.5533]], "relaxed_in": "r²SCAN", "starting_structure": "a calculated one from the Materials Project"}, "values": {"filled_shells": {"La 5d": {"electrons_per_atom": 2.2, "centre_eV": -2.04, "lower_mark_eV": -6.5, "upper_mark_eV": -0.4}, "La 4f": {"electrons_per_atom": 0.1, "centre_eV": -1.28, "lower_mark_eV": -4.3, "upper_mark_eV": -0.2}, "Sn 5s": {"electrons_per_atom": 1.4, "centre_eV": -7.18, "lower_mark_eV": -9.2, "upper_mark_eV": -4.2}, "Sn 5p": {"electrons_per_atom": 2.6, "centre_eV": -2.17, "lower_mark_eV": -5.5, "upper_mark_eV": -0.7}}, "states_at_the_fermi_level_per_eV_per_atom": 0.43, "mean_states_per_eV_per_atom_in_ranges_from_the_fermi_level": {"−1.5 to 0 eV": 0.66, "−0.3 to 0 eV": 0.45, "0 to 0.3 eV": 0.46, "0 to 1.5 eV": 0.72}, "shares_at_the_fermi_level_percent": {"La 5d": 52, "Sn 5p": 34, "La 4f": 7, "Sn 5s": 3, "the rest": 4}, "states_at_the_fermi_level_per_eV_per_atom_of_its_element": {"La 5d": 0.56, "La 4f": 0.074, "Sn 5s": 0.023, "Sn 5p": 0.24}}, "ground_state": {"method": "r²SCAN", "program": "our DFT code", "energy_above_hull_meV_per_atom": 0, "magnetic_order": "none"}, "notes_on_the_results": {"notes": ["Within 1.5 eV of the Fermi level the density of states, per eV and atom and averaged over about 0.1 eV, is highest (1.42) at the upper end of that range. Within 1.5 eV of the Fermi level it is lowest (0.41) at +0.45 eV."]}, "run_times": {"this_property": ["Our DFT code, r²SCAN single point with density of states (20 atoms, 120 k-points, 528-point k-mesh for the density of states): 6.5 min on 16 vCPUs (Intel Xeon)."]}}